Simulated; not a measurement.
{"formula": "BaV2O5(SeO3)", "space_group": "Pnma", "property": "Bader charges", "method": {"name": "r²SCAN, with Bader's analysis of the density", "program": "our DFT code", "known_error": "In our tests on over 100 crystals, our DFT code's and VASP's mean charges of an element differed by 0.01 e in the median, and by about 0.3 e at most, in perchlorates, where our DFT code's match a calculation with all the electrons."}, "notes": ["Sites are numbered by element in the order of the structure's list, and are given only where an element's atoms differ by 0.05 e or more.", "A Bader charge is not an oxidation state: in a salt it's usually smaller, and in an alloy it also counts how the atoms share the space.", "Our own script averages the atoms' charges, and gives any maximum of the density on a bond between two like atoms of a non-metal or metalloid to those atoms.", "The remaining notes are on the crystal's structure and ground state.", "In our tests on thirteen oxides of pentavalent V, the gap in r²SCAN was from 13% narrower than the measured one to 30% wider, and more often wider."], "values": {"mean_charges_e": {"Ba": 1.71, "V": 2.3, "Se": 2.06, "O": -1.05}, "charges_of_unlike_sites_e": {"V1": 2.34, "V2": 2.25, "O1": -1.05, "O2": -0.75, "O3": -0.95, "O4": -1.14, "O5": -1.16, "O6": -1.08}, "mean_basin_volumes_Å3": {"Ba": 23.9, "V": 7.0, "Se": 15.0, "O": 14.6}}, "structure": {"cell": {"a": 14.051, "b": 5.366, "c": 9.02}, "sites": [["Ba", "4c", 0.0784, 0.25, 0.199], ["V", "4c", 0.2868, 0.25, 0.4404], ["V", "4c", 0.3391, 0.25, 0.0313], ["Se", "4c", 0.1021, 0.25, 0.7798], ["O", "4c", 0.2754, 0.25, 0.1878], ["O", "4c", 0.3043, 0.25, 0.614], ["O", "4c", 0.451, 0.25, 0.079], ["O", "4c", 0.4851, 0.25, 0.7373], ["O", "8d", 0.112, 0.0041, 0.9061], ["O", "8d", 0.1932, 0.0133, 0.4226]], "relaxed_in": "r²SCAN", "starting_structure": "a measured one from the Crystallography Open Database"}, "ground_state": {"method": "r²SCAN", "program": "our DFT code", "energy_above_hull_meV_per_atom": 0, "magnetic_order": "none"}, "run_times": {"this_property": ["Our DFT code, r²SCAN single point with Bader charges (48 atoms, 60 k-points): 34 s on 16 vCPUs (AMD EPYC)."]}}